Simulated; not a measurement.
{"formula": "Na5AgS3", "space_group": "C2/c", "property": "band gap", "method": {"name": "HSE06, without phonons or spin–orbit coupling, but for the values that name the coupling", "program": "dft", "known_error": "In our tests on 80 compounds of Cu or Ag, HSE06 missed the measured gap by 0.35 eV on average, and was usually too narrow."}, "structure": {"cell": {"a": 14.337, "b": 6.43, "c": 9.122, "beta": 108.54}, "sites": [["Na", "4e", 0, 0.245, 0.25], ["Na", "8f", 0.1646, 0.2494, 0.585], ["Na", "8f", 0.1639, 0.2515, 0.0792], ["Ag", "4e", 0, 0.7377, 0.25], ["S", "4a", 0, 0, 0], ["S", "8f", 0.1641, 0.4959, 0.8319]], "relaxed_in": "r²SCAN", "starting_structure": "a calculated one from the Alexandria database"}, "values": {"band_gap_eV": 2.56, "gap_type": "direct", "valence_top_at": "Γ", "conduction_bottom_at": "Γ", "least_direct_gap_eV": 2.56, "band_gap_with_spin_orbit_eV": 2.56}, "ground_state": {"method": "r²SCAN", "program": "dft", "energy_above_hull_meV_per_atom": 36, "band_gap_eV": 1.99, "magnetic_order": "none"}, "notes_on_the_results": {"notes": ["Spin–orbit coupling doesn't change the gap in r²SCAN on this structure, and so is taken not to change HSE06's."]}, "run_times": {"this_property": ["HSE06 single point with band energies (18 atoms, 30 k-points, bands at 5 k-points): 56 s on 16 vCPUs (Intel Xeon).", "r²SCAN+SOC single point with band energies (18 atoms, 30 k-points, with a search for the band edges over many further k-points): 22 s on 16 vCPUs (Intel Xeon).", "Together these used 21 vCPU-minutes.", "Of these, the runs added for a study of the band edges with spin–orbit coupling (methods run: r²SCAN+SOC) used 5.9 vCPU-minutes.", "A calculation may also rest on runs that weren't added for it."]}}